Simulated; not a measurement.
{"formula": "BaHgSnS4", "space_group": "Ama2", "property": "spin–orbit splittings at the band edges", "method": {"name": "r²SCAN with spin–orbit coupling", "program": "dft", "known_error": "In our tests on 11 semiconductors with no atom heavier than tellurium, r²SCAN's split-off energies were typically 5% under the measured ones (in Carrier and Wei, arXiv:cond-mat/0403409), while its gaps are usually too narrow, and its spin splittings have had only one test against measurement (Sakano et al., arXiv:1205.3005)."}, "notes": ["The bands, and so the gap, were made self-consistent with spin–orbit coupling, with no atom moved.", "Coordinates of k are in the reciprocal axes of the conventional cell.", "The remaining notes are on the crystal's structure and ground state.", "A measured crystal that otherwise matches it is reported with a distortion to a lower symmetry, which the calculated one lacks.", "The gap in r²SCAN+rVV10 is typically 20 to 30% too narrow, by our tests."], "values": {"r²SCAN_gap_without_the_coupling_eV": 2.34, "r²SCAN_gap_with_the_coupling_eV": 2.32, "valence_top_at": "zone-boundary point k = (0, 1, 0)", "conduction_bottom_at": "Γ", "valence_spin_splitting_meV": 0, "valence_spin_splitting_coefficient_α_eV_Å": "under 0.05", "conduction_spin_splitting_meV": 0, "conduction_spin_splitting_coefficient_α_eV_Å": "under 0.05"}, "measured": ["Measured: band gap 2.77 eV (powder)."], "structure": {"cell": {"a": 10.829, "b": 10.831, "c": 6.663}, "sites": [["Ba", "4a", 0, 0, 0], ["Hg", "4b", 0.25, 0.1749, 0.45], ["Sn", "4b", 0.25, 0.2875, 0.9853], ["S", "4b", 0.25, 0.0959, 0.7913], ["S", "4b", 0.25, 0.4477, 0.747], ["S", "8c", 0.079, 0.2658, 0.2151]], "relaxed_in": "r²SCAN+rVV10", "starting_structure": "a calculated one from the Materials Project"}, "ground_state": {"method": "r²SCAN+rVV10", "program": "dft", "energy_above_hull_meV_per_atom": 4, "magnetic_order": "none"}, "notes_on_the_results": {"notes": ["Without the coupling, neither edge is a threefold level that lies clear of the other bands, so no split-off energy is given.", "Spins at the valence edge: the band's two branches lie within 1 meV of each other. Near the zone-boundary point k = (0, 1, 0) they have no splitting that is linear in k, or one with a coefficient under 0.05 eV Å.", "Spins at the conduction edge: the band's two branches lie within 1 meV of each other. Near Γ they have no splitting that is linear in k, or one with a coefficient under 0.05 eV Å. The fit gives about 0.012, which is too small to be resolved here."]}, "run_times": {"this_property": ["r²SCAN single point, 2 runs (14 atoms): 12 s (32 k-points) and 24 s (108 k-points) on 4 vCPUs (AMD EPYC).", "r²SCAN single point with band energies (14 atoms, 32 k-points, bands at 54 k-points): 14 s on 16 vCPUs (AMD EPYC).", "r²SCAN single point with band energies (14 atoms, 32 k-points, bands at 8 k-points): 19 s on 4 vCPUs (AMD EPYC).", "r²SCAN+SOC single point with band energies (14 atoms, 32 k-points, with a search for the band edges over many further k-points): 76 s on 16 vCPUs (AMD EPYC).", "Together these used 28 vCPU-minutes."]}}